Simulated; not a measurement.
{"formula": "Li2NiAl8", "space_group": "P4/mmm", "property": "orbital make-up of the electronic states", "method": {"name": "r²SCAN, with Löwdin's projections of the states", "program": "our DFT code", "known_error": "In our tests on 61 crystals, our DFT code and VASP agreed within 0.05 eV on a centre and 1 point on a share nine times in ten, but another choice of orbitals often changes a share by 10 to 60% of itself, and typically moves a centre by 0.1 eV, or by 0.3 for an early metal's d and 0.7 for a metal's p."}, "notes": ["Our DFT code projects the states on free atoms' orbitals, made orthogonal by Löwdin's method, and our own script averages over energy, so counts and shares are approximate.", "A shell's centre is the mean energy of the middle 80% of its filled states, over all its element's atoms, and its marks are the means around their 10% and 90% points. Its count includes its share of the bonds, so a formally empty shell has one too.", "Energies are from the Fermi level, and states are counted down to −12 eV, or −17 for Al 3p. A shell may have gaps between its marks, so its centre is a mean and needn't be a level. Weight in a distant band can pull a mark far out, and the centre too.", "Densities of states are of both spins, and are converged to about 5%, except beside narrow peaks and in dips. Those at the Fermi level are averaged over about 0.1 eV, so beside a steep edge they take in its tail.", "The rest of the states lies in shells that aren't named, such as most elements' outer s, or in no orbital, as between the atoms. Most metals' empty p shells aren't projected on, so their neighbours' counts and shares take in part of that weight."], "structure": {"cell": {"a": 4.054, "c": 10.468}, "sites": [["Li", "2g", 0, 0, 0.3104], ["Ni", "1a", 0, 0, 0], ["Al", "2e", 0, 0.5, 0.5], ["Al", "2h", 0.5, 0.5, 0.311], ["Al", "4i", 0, 0.5, 0.1278]], "relaxed_in": "r²SCAN", "starting_structure": "a calculated one from the Alexandria database"}, "values": {"filled_shells": {"Ni 3d": {"electrons_per_atom": 8.9, "centre_eV": -2.8, "lower_mark_eV": -3.9, "upper_mark_eV": -1.6}, "Al 3p": {"electrons_per_atom": 2.2, "centre_eV": -3.7, "lower_mark_eV": -7.8, "upper_mark_eV": -0.8}}, "states_at_the_fermi_level_per_eV_per_atom": 0.27, "mean_states_per_eV_per_atom_in_ranges_from_the_fermi_level": {"−1.5 to 0 eV": 0.34, "−0.3 to 0 eV": 0.29, "0 to 0.3 eV": 0.24, "0 to 1.5 eV": 0.31}, "shares_at_the_fermi_level_percent": {"Al 3p": 68, "Ni 3d": 6, "the rest": 26}, "states_at_the_fermi_level_per_eV_per_atom_of_its_element": {"Ni 3d": 0.18, "Al 3p": 0.26}}, "ground_state": {"method": "r²SCAN", "program": "our DFT code", "energy_above_hull_meV_per_atom": 10, "magnetic_order": "none"}, "notes_on_the_results": {"notes": ["Within 1.5 eV of the Fermi level the density of states, per eV and atom and averaged over about 0.1 eV, is highest (0.43) at −1.15 eV. Within 1.5 eV of the Fermi level it is lowest (0.23) at +0.15 eV."]}, "run_times": {"this_property": ["Our DFT code, r²SCAN single point with density of states (11 atoms, 324 k-points, 1,792-point k-mesh for the density of states): 8 s on 16 vCPUs (Intel Xeon)."]}}